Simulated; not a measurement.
{"formula": "BaMgF4", "space_group": "Cmc2_1", "property": "relaxed structure and ground state", "method": {"name": "vdW-DF2", "program": "VASP 6.6.1", "in_general": "The crystal is relaxed with density functional theory in VASP, a plane-wave PAW code, using vdW-DF2, a nonlocal van der Waals functional, with spin. DFT starts from a learned potential's guess (PET-MAD or PET-OMat) where that lies near the starting structure, and from the starting structure too where the guess goes far. A few collinear magnetic orders are tried wherever a moment survives, and the relaxation keeps the starting symmetry unless such an order lowers it. All this is at 0 K, for perfectly ordered crystals, without zero-point energy, spin–orbit coupling or a Hubbard U. VASP gives the energies, forces and stresses, and our own optimiser moves the atoms and the cell, with the stress corrected for the finite cutoff."}, "structure": {"cell": {"a": 4.204, "b": 14.821, "c": 5.95}, "sites": [["Ba", "4a", 0, 0.1491, 0], ["Mg", "4a", 0, 0.4152, 0.0366], ["F", "4a", 0, 0.0781, 0.5467], ["F", "4a", 0, 0.3044, 0.2311], ["F", "4a", 0, 0.335, 0.7726], ["F", "4a", 0, 0.4747, 0.3486]], "relaxed_in": "vdW-DF2", "starting_structure": "a measured one from the Crystallography Open Database", "before_relaxation": {"space_group": "Cmc2_1", "cell": {"a": 4.127, "b": 14.515, "c": 5.82}, "sites": [["Ba", "4a", 0, 0.1483, 0], ["Mg", "4a", 0, 0.4145, 0.0342], ["F", "4a", 0, 0.0789, 0.5434], ["F", "4a", 0, 0.3045, 0.2297], ["F", "4a", 0, 0.3347, 0.7692], ["F", "4a", 0, 0.4755, 0.345]]}}, "values": {"volume_Å3_per_atom": 15.45, "density_g_per_cm3": 4.26, "formation_energy_eV_per_atom": -4.069, "band_gap_eV": 6.68, "least_direct_gap_eV": 6.77, "magnetic_order": "none"}, "measured": ["Measured at 250 K: a = 4.127 Å, b = 14.515 Å and c = 5.820 Å (Posse et al., Acta Crystallographica B, 2009; COD 2104451). The relaxed volume is 6.3% larger. In the measured cell, the relaxed fractional coordinates put every atom within 0.02 Å of its measured place."], "notes_on_the_results": {"notes": ["Relaxed BaMgF₄: space group Cmc2_1, 12 atoms in the primitive cell, 15.45 Å³ per atom, 4.26 g/cm³", "Neighbours: Ba has 11 F at 2.67 to 3.42 Å [2 more F at 3.92 Å]. Mg has 6 F at 1.97 to 2.10 Å [MgF₆ octahedron, angles 80 to 99°]. F1 has 2 Mg at 2.10 Å (174° apart) and 3 Ba (1 at 2.90, 1 at 3.38 and 1 at 3.42 Å). F2 has 1 Mg at 2.01 Å and 3 Ba (1 at 2.68 and 2 at 2.73 Å). F3 has 1 Mg at 1.97 Å and 3 Ba (2 at 2.67 and 1 at 3.07 Å). F4 has 2 Mg at 1.98 and 2.06 Å (150° apart) and 2 Ba at 2.93 Å. The shortest Ba–Mg distance is 3.60 Å and Mg–Mg 3.89 Å.", "Formation energy: −4.069 eV per atom, from bcc Ba (space group Im-3m), hcp Mg (space group P6_3/mmc) and F₂ molecules.", "Magnetism: no moments survive from a start with parallel spins.", "Band gap (vdW-DF2): 6.68 eV, indirect, from a point near k = (0.45, 0.03, 0) to Γ. The least direct gap is 6.77 eV, at Γ. Here k is in the reciprocal axes of the conventional cell."]}, "run_times": {"this_calculation": ["VASP, vdW-DF2 single point, 2 runs (12 atoms): 67 s (36 k-points, spin-polarised, light settings) and 1.9 min (135 k-points) on 16 vCPUs.", "The learned potential PET-OMat, finite-difference Hessian to precondition DFT's relaxation (12 atoms): 13 s on 4 vCPUs (AMD EPYC).", "VASP, vdW-DF2 relaxation (12 atoms, 36 k-points, 4 steps): 2.2 min on 16 vCPUs (AMD EPYC).", "VASP, vdW-DF2 single point with band energies (12 atoms, 48 k-points, bands at 104 k-points): 2.5 min on 16 vCPUs (Intel Xeon).", "Together these used 2.0 vCPU-hours."]}}